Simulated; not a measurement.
{"formula": "KZr2(AsO4)3", "space_group": "R-3c", "property": "effective masses", "method": {"name": "r²SCAN without spin–orbit coupling or phonons, as the bare bands' conductivity masses, averaged over each edge's carriers at 300 K", "program": "The DFT code and BoltzTraP2 26.3.1"}, "notes": ["A carrier's mass is the harmonic mean over directions.", "The distance to the next band is the least at one k-point, among the states within 0.1 eV of the edge.", "Coordinates of k are in the reciprocal axes of the conventional cell.", "The remaining notes are on the crystal's structure and ground state.", "The gap in r²SCAN is typically 20 to 30% too narrow, by our tests."], "caution": "Some of these results are doubtful; see the notes after them.", "structure": {"cell": {"a": 9.134, "c": 24.494}, "sites": [["K", "6b", 0, 0, 0], ["Zr", "12c", 0, 0, 0.1471], ["As", "18e", 0.2849, 0, 0.25], ["O", "36f", 0.0279, 0.191, 0.9063], ["O", "36f", 0.0411, 0.2038, 0.1946]], "relaxed_in": "r²SCAN", "starting_structure": "a calculated one from the Materials Project"}, "values": {"electron_mass_mₑ": 4.0, "electron_masses_by_direction_mₑ": {"in the ab plane": 5.0, "along c": 2.9}, "electron_density_of_states_mass_mₑ": 8.7, "effective_density_of_conduction_states_at_300_K_per_cm3": 6.5e+20, "conduction_bottom_at": "near k = (0.14, 0.11, 0.03)", "distance_to_the_next_conduction_band_eV": 0.01, "hole_mass_mₑ": 2.5, "hole_masses_by_direction_mₑ": {"in the ab plane": 1.9, "along c": 6.7}, "hole_density_of_states_mass_mₑ": 2.6, "effective_density_of_valence_states_at_300_K_per_cm3": 1.1e+20, "valence_top_at": "Γ", "distance_to_the_next_valence_band_eV": 0.0}, "ground_state": {"method": "r²SCAN", "program": "dft", "energy_above_hull_meV_per_atom": 0, "magnetic_order": "none"}, "notes_on_the_results": {"notes": ["The conduction band comes within 0.02 eV of its bottom at Γ too."], "on_the_method": {"known_error": "We have no test on bands as narrow as its electrons', whose masses depend strongly on the functional, and whose real carriers often hop as small polarons, while in our tests the holes' masses of nine semiconductors were 13% off HSE06's."}}, "run_times": {"this_property": ["r²SCAN single point with band energies, 5 runs (36 atoms, 16 k-points): from 13 s (bands at 16 k-points) to 97 s (bands at 320 k-points) on 16 vCPUs (AMD EPYC), summing to 4.3 min.", "r²SCAN single point with band energies, 2 runs (36 atoms, 16 k-points): 15 s (bands at 1 k-point) and 17 s (bands at 5 k-points) on 4 vCPUs (AMD EPYC).", "BoltzTraP2, band interpolation and Boltzmann transport (36 atoms, 15 bands, 275 irreducible k-points): 18 s on 4 vCPUs (AMD EPYC).", "Together these used 72 vCPU-minutes."]}}